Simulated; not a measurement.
{"formula": "Li2SrAsH", "space_group": "Cmcm", "property": "effective masses", "method": {"name": "r²SCAN without spin–orbit coupling or phonons, as the bare bands' conductivity masses, averaged over each edge's carriers at 300 K", "program": "The DFT code and BoltzTraP2 26.3.1", "known_error": "In our tests against HSE06 with spin–orbit coupling, r²SCAN's mean masses were 8% off for the electrons of 12 semiconductors and 13% off for the holes of nine, which were mostly too light."}, "notes": ["A carrier's mass is the harmonic mean over directions.", "The distance to the next band is the least at one k-point, among the states within 0.1 eV of the edge.", "Coordinates of k are in the reciprocal axes of the conventional cell.", "The remaining notes are on the crystal's structure and ground state.", "The gap in r²SCAN is typically 20 to 30% too narrow, by our tests."], "values": {"electron_mass_mₑ": 0.8, "electron_masses_by_direction_mₑ": {"along a": 0.62, "along c": 0.67, "along b": 1.6}, "electron_density_of_states_mass_mₑ": 1.4, "effective_density_of_conduction_states_at_300_K_per_cm3": 4.1e+19, "conduction_bottom_at": "near k = (0.4, 0, 0)", "distance_to_the_next_conduction_band_eV": 0.69, "hole_mass_mₑ": 0.54, "hole_masses_by_direction_mₑ": {"along c": 0.37, "along a": 0.38, "along b": 3.2}, "hole_density_of_states_mass_mₑ": 1.1, "effective_density_of_valence_states_at_300_K_per_cm3": 3e+19, "valence_top_at": "zone-boundary point k = (0, 1, 0)", "distance_to_the_next_valence_band_eV": 0.0}, "structure": {"cell": {"a": 4.236, "b": 11.128, "c": 7.307}, "sites": [["Li", "8f", 0, 0.1662, 0.0625], ["Sr", "4c", 0, 0.4343, 0.25], ["As", "4c", 0, 0.7154, 0.25], ["H", "4a", 0, 0, 0]], "relaxed_in": "r²SCAN", "starting_structure": "a calculated one from the Alexandria database"}, "ground_state": {"method": "r²SCAN", "program": "dft", "energy_above_hull_meV_per_atom": 25, "magnetic_order": "none"}, "run_times": {"this_property": ["r²SCAN single point with band energies, 2 runs (10 atoms, 48 k-points): 4 s (bands at 1 k-point) and 7 s (bands at 66 k-points) on 4 vCPUs (Intel Xeon).", "r²SCAN single point with band energies, 5 runs (10 atoms, 48 k-points): from 6 s (bands at 320 k-points) to 8 s (bands at 255 k-points) on 16 vCPUs (Intel Xeon), summing to 35 s.", "BoltzTraP2, band interpolation and Boltzmann transport (10 atoms, 4 bands, 788 irreducible k-points): 25 s on 4 vCPUs (Intel Xeon).", "Together these used 12 vCPU-minutes."]}}